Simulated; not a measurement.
{"formula": "BaPt2P2", "space_group": "I4/mmm", "property": "orbital make-up of the electronic states", "method": {"name": "r²SCAN, with Löwdin's projections of the states", "program": "our DFT code", "known_error": "In our tests on 61 crystals, our DFT code and VASP agreed within 0.05 eV on a centre and 1 point on a share nine times in ten, but another choice of orbitals often changes a share by 10 to 60% of itself, and typically moves a centre by 0.1 eV, or by 0.3 for an early metal's d and 0.7 for a metal's p."}, "notes": ["Our DFT code projects the states on free atoms' orbitals, made orthogonal by Löwdin's method, and our own script averages over energy, so counts and shares are approximate.", "A shell's centre is the mean energy of the middle 80% of its filled states, over all its element's atoms, and its marks are the means around their 10% and 90% points. Its count includes its share of the bonds, so a formally empty shell has one too.", "Energies are from the Fermi level, and states are counted down to −12 eV, or −17 for Ba 5p and P 3p. A shell may have gaps between its marks, so its centre is a mean and needn't be a level. Weight in a distant band can pull a mark far out, and the centre too.", "Densities of states are of both spins, and are converged to about 5%, except beside narrow peaks and in dips. Those at the Fermi level are averaged over about 0.1 eV, so beside a steep edge they take in its tail.", "The rest of the states lies in shells that aren't named, such as most elements' outer s, or in no orbital, as between the atoms. Most metals' empty p shells aren't projected on, so their neighbours' counts and shares take in part of that weight.", "The empty d shell of Ba is projected on for the shares, and not for the counts.", "The d shell of Ba is wide enough to take in part of the neighbours' states, so its weight at the Fermi level can be too high.", "These states are calculated without spin–orbit coupling, which would split Ba 5p and Pt 5d."], "structure": {"cell": {"a": 4.543, "c": 10.088}, "sites": [["Ba", "2a", 0, 0, 0], ["Pt", "4e", 0, 0, 0.3293], ["P", "4d", 0, 0.5, 0.25]], "relaxed_in": "r²SCAN", "starting_structure": "a calculated one from the Alexandria database"}, "values": {"filled_shells": {"Ba 5p": {"electrons_per_atom": 6.0, "centre_eV": -13.5, "lower_mark_eV": -14.0, "upper_mark_eV": -11.9}, "Pt 5d": {"electrons_per_atom": 8.9, "centre_eV": -4.03, "lower_mark_eV": -6.3, "upper_mark_eV": -2.2}, "P 3p": {"electrons_per_atom": 3.8, "centre_eV": -4.32, "lower_mark_eV": -7.5, "upper_mark_eV": -1.1}}, "states_at_the_fermi_level_per_eV_per_atom": 0.48, "mean_states_per_eV_per_atom_in_ranges_from_the_fermi_level": {"−1.5 to 0 eV": 0.3, "−0.3 to 0 eV": 0.35, "0 to 0.3 eV": 0.47, "0 to 1.5 eV": 0.4}, "shares_at_the_fermi_level_percent": {"P 3p": 28, "Pt 5d": 27, "Ba 5d": 22, "the rest": 24}, "states_at_the_fermi_level_per_eV_per_atom_of_its_element": {"Ba 5d": 0.53, "Pt 5d": 0.32, "P 3p": 0.33}}, "ground_state": {"method": "r²SCAN", "program": "our DFT code", "energy_above_hull_meV_per_atom": 124, "magnetic_order": "none"}, "notes_on_the_results": {"notes": ["Within 1.5 eV of the Fermi level the density of states, per eV and atom and averaged over about 0.1 eV, is highest (0.57) at the lower end of that range. Within 1.5 eV of the Fermi level it is lowest (0.18) at −0.60 eV."]}, "run_times": {"this_property": ["Our DFT code, r²SCAN single point with density of states, 2 runs (5 atoms, 9×9×9 k-mesh, 16×16×16 k-mesh for the density of states): 44 to 48 s each on 4 vCPUs (Intel Xeon).", "Of these, the runs added for the analysis of the shells (methods run: r²SCAN) used 3.2 vCPU-minutes.", "Of these, the runs added for the analysis of the Fermi level (methods run: r²SCAN) used 2.9 vCPU-minutes.", "A calculation may also rest on runs that weren't added for it."]}}